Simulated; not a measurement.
{"formula": "LiLaMg11", "space_group": "C2/m", "property": "electric field gradients and quadrupole couplings", "method": {"name": "r²SCAN", "program": "dft", "known_error": "In our tests on 74 crystals, 83 quadrupole couplings of various elements lay typically 10% from the measured ones, and within 25% four times in five, though small ones can be far off."}, "notes": ["The gradients are for atoms at rest. Vzz is the tensor's principal value of largest size. A coupling is the size of eQVzz/h, for the isotope's tabulated quadrupole moment Q (Stone, IAEA, INDC(NDS)-0833, 2021). A site's number counts its element's sites in the structure's order."], "caution": "Some of these results are doubtful; see the notes after them.", "structure": {"cell": {"a": 5.787, "b": 14.614, "c": 7.838, "beta": 110.96}, "sites": [["Li", "2a", 0, 0, 0], ["La", "2d", 0, 0.5, 0.5], ["Mg", "2b", 0, 0.5, 0], ["Mg", "4f", 0.25, 0.25, 0.5], ["Mg", "8j", 0.1026, 0.1062, 0.7181], ["Mg", "8j", 0.1765, 0.3244, 0.8544]], "relaxed_in": "r²SCAN", "starting_structure": "a calculated one from the Alexandria database"}, "values": {"sites": {"Li": {"Vzz_1e21_V_per_m2": -0.06, "asymmetry": 0.11, "isotope": "7Li", "quadrupole_coupling_size_MHz": 0.056, "highest_NQR_line_MHz": 0.028}, "La": {"Vzz_1e21_V_per_m2": 3.62, "asymmetry": 0.3, "Vzz_axis": "along a", "isotope": "139La", "quadrupole_coupling_size_MHz": 18.0, "highest_NQR_line_MHz": 3.83}, "Mg1": {"Vzz_1e21_V_per_m2": -0.38, "asymmetry": 0.76, "isotope": "25Mg", "quadrupole_coupling_size_MHz": 1.83, "highest_NQR_line_MHz": 0.504}, "Mg2": {"Vzz_1e21_V_per_m2": 0.51, "asymmetry": 0.36, "isotope": "25Mg", "quadrupole_coupling_size_MHz": 2.44, "highest_NQR_line_MHz": 0.714}, "Mg3": {"Vzz_1e21_V_per_m2": -0.43, "asymmetry": 0.95, "isotope": "25Mg", "quadrupole_coupling_size_MHz": 2.08, "highest_NQR_line_MHz": 0.555}, "Mg4": {"Vzz_1e21_V_per_m2": 0.44, "asymmetry": 0.64, "isotope": "25Mg", "quadrupole_coupling_size_MHz": 2.14, "highest_NQR_line_MHz": 0.6}}}, "ground_state": {"method": "r²SCAN", "program": "dft", "energy_above_hull_meV_per_atom": 9, "magnetic_order": "none"}, "notes_on_the_results": {"notes": ["At Li, Mg1, Mg2, Mg3 and Mg4, a coarser mesh of k-points may change the gradient by up to a quarter, or by 0.04 × 10²¹ V/m² where it is small.", "Where the asymmetry is near 1, Vzz's sign and axis say little."]}, "run_times": {"this_property": ["r²SCAN single point with electric field gradients, 2 runs (13 atoms): 13 s (375 k-points) and 20 s (648 k-points) on 16 vCPUs (Intel Xeon)."]}}